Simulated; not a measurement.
{"formula": "La2NiPd3Sb4", "space_group": "P-4m2", "property": "band gap", "method": {"name": "HSE06, without phonons or spin–orbit coupling, but for the values that name the coupling", "program": "dft", "known_error": "In our tests HSE06 closed several narrow gaps, of up to 0.3 eV, and an optical one of 0.75 eV. A zero can also be false where the real crystal has a lower symmetry."}, "structure": {"cell": {"a": 4.625, "c": 10.489}, "sites": [["La", "2g", 0, 0.5, 0.2364], ["Ni", "1a", 0, 0, 0], ["Pd", "1b", 0.5, 0.5, 0], ["Pd", "2g", 0, 0.5, 0.6298], ["Sb", "1c", 0.5, 0.5, 0.5], ["Sb", "1d", 0, 0, 0.5], ["Sb", "2g", 0, 0.5, 0.8789]], "relaxed_in": "r²SCAN", "starting_structure": "a calculated one from the Alexandria database"}, "values": {"band_gap_eV": 0.0, "band_gap_with_spin_orbit_eV": 0.0}, "ground_state": {"method": "r²SCAN", "program": "dft", "energy_above_hull_meV_per_atom": 42, "band_gap_eV": 0.0, "band_gap_with_spin_orbit_eV": 0.0, "magnetic_order": "none"}, "notes_on_the_results": {"notes": ["When HSE06 is made self-consistent with spin–orbit coupling, there is still no gap."]}, "run_times": {"this_property": ["HSE06 single point with band energies (10 atoms, 64 k-points, bands at 2 k-points): 31 s on 16 vCPUs (AMD EPYC).", "r²SCAN+SOC single point with band energies (10 atoms, 128 k-points, with a search for the band edges over many further k-points): 23 s on 16 vCPUs (AMD EPYC).", "HSE06+SOC single point with band energies (10 atoms, 64 k-points, bands at 1 k-point): 2.0 min on 32 vCPUs (AMD EPYC).", "Together these used 79 vCPU-minutes."]}}